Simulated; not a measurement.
{"formula": "Ni2CuAl", "space_group": "Fm-3m", "property": "plasma frequency and Fermi velocity", "method": {"name": "r²SCAN", "program": "The DFT code and BoltzTraP2 26.3.1", "known_error": "In our tests on 28 metals, its plasma frequencies missed the measured ones by 13% in the median and were mostly too high, most of all in the magnets Fe and FeSn, at 1.7 and 2.6 times the measured."}, "notes": ["BoltzTraP2 interpolated the bands from 165 irreducible k-points. The sums over the Fermi surface are at 300 K, without spin–orbit coupling. The plasma frequency is Drude's, unscreened. All electrons are taken to have one mean free path λ, which isn't calculated. Correlations that make electrons heavier are left out.", "These are the figures of the magnetic order that is given, and can change much with that order."], "caution": "The crystal's structure or ground state is in some doubt; see the notes after the results.", "structure": {"cell": {"a": 5.647}, "sites": [["Ni", "8c", 0.25, 0.25, 0.25], ["Cu", "4a", 0, 0, 0], ["Al", "4b", 0.5, 0.5, 0.5]], "relaxed_in": "r²SCAN", "starting_structure": "a calculated one from the Alexandria database"}, "values": {"plasma_frequency_eV": 6.38, "rms_fermi_velocity_1e5_m_per_s": 5.68, "resistivity_times_mean_free_path_1e-16_ohm_m2": 8.01, "spin_polarisation_of_current_percent": 32}, "ground_state": {"method": "r²SCAN", "program": "dft", "energy_above_hull_meV_per_atom": 24, "magnetic_order": "ferromagnetic", "kind_of_order_is_decided_in_this_method": false}, "notes_on_the_results": {"notes": ["The mean plasma frequency is 5.19 eV for the majority spin and 3.71 eV for the minority spin, which add in squares. In these sums the two spins have 0.23 and 0.32 states per eV and atom, with root-mean-square velocities of 7.18 and 4.32 × 10⁵ m/s. With one relaxation time, the current's spin polarisation is 32%, in favour of the majority spin.", "The remaining notes are on the crystal's structure and ground state.", "The crystal lies 24 meV per atom above another structure of this formula, one built by analogy with a form of Pt₂CuAl, in space group P4/mmm.", "The magnetic order is undecided, since the lowest states are too close to rank with confidence. DFT often gives a metal weak moments that the real one lacks, so this one's may not be real."]}, "run_times": {"this_property": ["r²SCAN single point with band energies, 3 runs (4 atoms, 17×17×17 k-mesh, spin-polarised): from 15 s (bands at 165 k-points) to 30 s (bands at 320 k-points) on 4 vCPUs (Intel Xeon), summing to 71 s.", "BoltzTraP2, band interpolation and Boltzmann transport, 2 runs (4 atoms, 8 bands): 25 s (165 irreducible k-points) and 26 s (72 irreducible k-points) on 4 vCPUs (AMD EPYC).", "Together these used 8.1 vCPU-minutes."]}}